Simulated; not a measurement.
{"property": "hyperfine couplings of a paramagnetic defect, as ESR and ENDOR would see them", "host": "monoclinic HfO₂", "formula": "HfO2", "defect": "an interstitial Rh", "symbol": "Rh_i", "charge": 0, "spin_S": "1/2", "method": "Every coupling is calculated by DFT, and not measured, in the plane-wave PAW program VASP 6.6.1 (a patched build), with the tensors as in Szász, Hornos, Marsman and Gali (Phys. Rev. B 88, 075202). Each is under its method's name: the screened hybrid HSE06; DD-PBE0, an unscreened hybrid with a share of 1/ε∞ = 0.22 of exact exchange (with ε∞ from r²SCAN in our DFT code); the meta-GGA r²SCAN; or the GGA PBEsol. With less exact exchange a trapped carrier tends to spread further. The cell has 144 sites, on r²SCAN's lattice from our DFT code, with the Γ point alone, a cutoff of 400 eV and the PAW files Hf_sv, O and Rh_sv_GW. The starting structure and the spin came from an earlier search over sites, shapes and spins, in r²SCAN and HSE06 in our DFT code. HSE06 relaxed it at that spin, aiming at forces under 0.05 eV/Å. Each method was then made self-consistent at that one structure and spin, from HSE06's orbitals. The contact term includes VASP's perturbative term for the core's polarisation at O and Rh, which VASP finds with a GGA's potential in every method. It leaves out the frozen core's polarisation at Hf. No quadrupole coupling is given for Hf, as the field gradient there depends too much on the PAW file or on spin–orbit coupling. The calculation is scalar-relativistic, with no spin–orbit coupling, and so has no g shift and no orbital term. It has no vibrations either. Nuclear spins, moments and abundances are from EasySpin's table, after Stone (IAEA INDC(NDS)-0658 and 0650).", "lab_check": "For transition-metal guests' own nuclei, the method missed its check against 28 measured couplings: HSE06's median error in a coupling's size was 39%, with 8 within 30%. DD-PBE0's was 39%, r²SCAN's 51% and PBEsol's 48%. Even the 16 d³ and d⁵ ions of V to Fe, which have little orbital moment, were all too small in size in HSE06, by 30 to 57%. The 5 d⁷ and d⁸ ions of Co, Ni and Cu, whose orbital term is left out, were all too large, by 15 to 216%. For nuclei other than transition-metal guests' own, the method passed its check against 73 measured couplings of 45 centres: HSE06's median error in a coupling's size was 7%, with 65 within 30%. DD-PBE0's was 7%, r²SCAN's 10% and PBEsol's 19%. HSE06's median error in 16 measured quadrupole couplings' sizes was 8%, and 58 of 71 centres had the point group of their source's model. Signs weren't checked, and many of the measured values were read from abstracts or from others' tables. Another 8 measured centres have no finished calculation.", "known_error": "In tests in HSE06 on a few centres, the largest coupling of the atom with the most spin changed by up to 7% in a cell twice as large (5 centres, in SiC, AlN, Si₃N₄ and HfO₂), by up to 3% with a higher cutoff and finer grids (9 centres), and by under 1% when relaxed further (10). In the first two of those tests, weaker couplings changed by up to 11% and 6%. All of those were at the Γ point. For five more centres in smaller cells of InGaZnO₄, In₂O₃ and ZnO, three of them at a mean-value point, the higher cutoff and finer grids changed none by over 4%. In narrower gaps the spin reaches further, and the errors are larger: for Se⁺ in Si, in PBEsol, 512 sites on a mesh changed the nearest Si's coupling by about 20%, and a weaker one by over a factor of two. Each PAW file was tested on a few small radicals or free ions, against all-electron X2C in PySCF in the same functional, with the coupling's operator by our own code. Each isotope below has VASP's error in a for the worst test with s-like spin, and for the worst with pure p or d spin, whose a comes from polarisation alone, where there was such a test. Those errors are percentages of the all-electron HSE06 value, and a positive one lies on the side away from zero. With p or d spin, much of r²SCAN's and PBEsol's difference from HSE06 in a is this error in the core's treatment, so b and the atoms' spins compare the functionals more fairly. The field gradients weren't tested in that way. Quadrupole couplings of B, Zn, Ga, Ge and In may be somewhat off. Searching 47 defects again, with three times the random moves, found a state that was over 0.1 eV lower at 5 of their 154 stable charges (3%), all in oxides.", "definitions": "Couplings are for H = S·A·I, with the state's whole spin S, and include the sign of the isotope's magnetic moment. The isotropic part a is the contact term. The axial part b is half of the dipolar principal value of largest size, so an axial tensor has a + 2b along its axis and a − b across it. At g = 2, 28.0 MHz splits a line by 1 mT. Vzz is the electric field gradient's principal value of largest size, and η is |Vxx − Vyy|/|Vzz|. In the methods other than HSE06, b and Vzz are from the principal values whose axes lie nearest to HSE06's. An atom's spin is the net spin, in electrons, of all the space that is nearer to it than to any other atom, so a vacancy's is shared among its neighbours. The parts by angular momentum are those within its PAW sphere, which misses much of a diffuse orbital and can take in some of a neighbour's. Places are in Å from the defect's middle. They and the axes are in the Cartesian frame of the primitive cell below. A small v is a vacancy.", "notes": ["In the search this charge was never the lowest, at any Fermi level in the gap, so it would be seen only out of equilibrium, as after light or irradiation.", "Spin lies in the d shell of Rh. Except in high-spin d⁵ and octahedral d³, the missing orbital term can change its couplings by up to a factor of three, or even their sign."], "structure_in_HSE06": {"in_words": "One Rh lies between the sites, with 5 O at 2.11 to 2.44 Å and 2 Hf at 2.46 to 2.52 Å.", "atoms_as_element_x_y_z_spin": ["Rh 0.00 0.00 0.00 0.80", "O 0.91 -1.73 -0.79 0.05", "O 0.28 1.29 -1.72 0.05", "O 0.17 -0.70 2.10 0.06", "O -0.30 2.01 1.07 0.07", "O -2.20 -1.00 0.38 0.00", "Hf 2.04 0.10 -1.38 -0.02", "Hf -1.59 0.49 1.89 -0.01", "Hf 1.47 -2.13 1.27 0.00", "Hf -0.99 -2.57 -0.89 -0.01", "Hf -1.04 2.66 -0.84 0.00"]}, "spin_on_all_atoms_by_element": {"HSE06": {"Hf": -0.03, "O": 0.23, "Rh": 0.8}, "DD-PBE0": {"Hf": -0.03, "O": 0.24, "Rh": 0.79}, "r²SCAN": {"Hf": -0.02, "O": 0.25, "Rh": 0.77}, "PBEsol": {"Hf": 0.01, "O": 0.29, "Rh": 0.7}}, "isotopes": {"¹⁰³Rh": {"I": "1/2", "γ/2π_MHz/T": -1.348, "natural_abundance_percent": 100.0, "tests_on_radicals": {"with pure d spin": {"all_electron_a_in_HSE06_MHz": 95.3, "VASP's_error_percent": {"HSE06": 2, "r²SCAN": 7, "PBEsol": 1}}}}, "¹⁷O": {"I": "5/2", "γ/2π_MHz/T": -5.774, "Q_barn": -0.0256, "natural_abundance_percent": 0.038, "tests_on_radicals": {"with s-like spin": {"all_electron_a_in_HSE06_MHz": -275, "VASP's_error_percent": {"HSE06": 3, "r²SCAN": 15, "PBEsol": 6}}, "with pure p spin": {"all_electron_a_in_HSE06_MHz": -58.8, "VASP's_error_percent": {"HSE06": 5, "r²SCAN": 69, "PBEsol": 19}}, "VASP's_error_in_b_in_HSE06_percent": 2}}, "¹⁷⁷Hf": {"I": "7/2", "γ/2π_MHz/T": 1.728, "Q_barn": 3.37, "natural_abundance_percent": 18.6, "tests_on_radicals": {"with pure d spin": "none", "with s-like spin": {"all_electron_a_in_HSE06_MHz": 511, "VASP's_error_percent": {"HSE06": 10, "r²SCAN": 10, "PBEsol": 12}}, "VASP's_error_in_b_in_HSE06_percent": -7}}}, "about_the_shells": "No symmetry was imposed on the runs. The approximate point group has those of the crystal's operations that keep the nearby atoms within 0.07 Å (0.2 Å in a flexible network, if its bonds match), and the main spins and their couplings within 15%, in HSE06 or on a mesh if one was run. Spins and tensors are averaged over it, since the supercell and its k-point often have less symmetry than the defect. Where they split like nuclei by more than that, the group found is too low. A shell is the nuclei of one element that lie about as far from the defect's middle and whose principal values match within about 5% of the largest, by symmetry or by chance. Its values are their mean, and its place, neighbours and axis are those of one of them. Only the defect's own atoms, those with the most spin and the most strongly coupled are given, and none that lies nearly as close to the defect's image in the next cell. The values are for one frozen structure, whose spin can be gathered on fewer atoms than ESR finds. A real centre that hops or tunnels between like distortions shows their average, and one on another of the host's sites may differ.", "approximate_point_group": "C1", "shells": [{"nucleus": "¹⁰³Rh", "count": 1, "role": "the defect's own and the one with the most spin in HSE06", "place_Å": "0.00 0.00 0.00", "neighbours": "5 O at 2.11 to 2.44 Å and 2 Hf at 2.46 to 2.52 Å", "spin_on_each_atom": {"HSE06": 0.796, "DD-PBE0": 0.788, "r²SCAN": 0.769, "PBEsol": 0.696}, "spin_in_its_sphere_in_HSE06": {"s": -0.003, "d": 0.801, "f": 0.001}, "isotropic_a_MHz": {"HSE06": 110, "DD-PBE0": 107, "r²SCAN": 125, "PBEsol": 61.4}, "core's_part_of_a_in_HSE06_MHz": 16.5, "axial_b_MHz": {"HSE06": 24.6, "DD-PBE0": 24.5, "r²SCAN": 22.5, "PBEsol": 22.9}, "principal_values_in_HSE06_MHz": [159, 88.8, 81.1], "axis_of_b_in_HSE06": "0.97 0.24 0.07"}, {"nucleus": "¹⁷O", "count": 1, "place_Å": "0.17 -0.70 2.10", "from_the_nearest_atom_with_the_most_spin_Å": 2.22, "neighbours": "3 Hf at 2.10 to 2.14 Å and 1 Rh at 2.22 Å", "spin_on_each_atom": {"HSE06": 0.057, "DD-PBE0": 0.058, "r²SCAN": 0.06, "PBEsol": 0.067}, "spin_in_its_sphere_in_HSE06": {"s": 0.006, "p": 0.043}, "isotropic_a_MHz": {"HSE06": -50.6, "DD-PBE0": -50.3, "r²SCAN": -53.0, "PBEsol": -47.7}, "core's_part_of_a_in_HSE06_MHz": 6.88, "axial_b_MHz": {"HSE06": -9.41, "DD-PBE0": -9.51, "r²SCAN": -9.91, "PBEsol": -10.3}, "principal_values_in_HSE06_MHz": [-69.4, -41.4, -41.0], "axis_of_b_in_HSE06": "0.08 -0.27 0.96", "quadrupole_coupling_eQVzz/h_MHz": {"HSE06": 2.5, "DD-PBE0": 2.48, "r²SCAN": 2.38, "PBEsol": 2.5}, "η_in_HSE06": 0.9}, {"nucleus": "¹⁷O", "count": 1, "place_Å": "-0.30 2.01 1.07", "from_the_nearest_atom_with_the_most_spin_Å": 2.3, "neighbours": "3 Hf at 2.07 to 2.15 Å and 1 Rh at 2.30 Å", "spin_on_each_atom": {"HSE06": 0.069, "DD-PBE0": 0.07, "r²SCAN": 0.073, "PBEsol": 0.082}, "spin_in_its_sphere_in_HSE06": {"s": 0.005, "p": 0.053}, "isotropic_a_MHz": {"HSE06": -43.5, "DD-PBE0": -43.1, "r²SCAN": -46.7, "PBEsol": -39.2}, "core's_part_of_a_in_HSE06_MHz": 8.82, "axial_b_MHz": {"HSE06": -11.3, "DD-PBE0": -11.4, "r²SCAN": -11.8, "PBEsol": -12.4}, "principal_values_in_HSE06_MHz": [-66.2, -32.3, -32.1], "axis_of_b_in_HSE06": "-0.18 0.86 0.48", "quadrupole_coupling_eQVzz/h_MHz": {"HSE06": -1.66, "DD-PBE0": -1.69, "r²SCAN": -1.76, "PBEsol": -2.07}, "η_in_HSE06": 0.86}, {"nucleus": "¹⁷O", "count": 1, "place_Å": "0.28 1.29 -1.72", "from_the_nearest_atom_with_the_most_spin_Å": 2.17, "neighbours": "3 Hf at 2.09 to 2.15 Å and 1 Rh at 2.17 Å", "spin_on_each_atom": {"HSE06": 0.053, "DD-PBE0": 0.054, "r²SCAN": 0.057, "PBEsol": 0.062}, "spin_in_its_sphere_in_HSE06": {"s": 0.004, "p": 0.039}, "isotropic_a_MHz": {"HSE06": -32.1, "DD-PBE0": -31.7, "r²SCAN": -34.6, "PBEsol": -27.8}, "core's_part_of_a_in_HSE06_MHz": 6.59, "axial_b_MHz": {"HSE06": -8.96, "DD-PBE0": -9.03, "r²SCAN": -9.53, "PBEsol": -9.66}, "principal_values_in_HSE06_MHz": [-50.1, -23.3, -23.1], "axis_of_b_in_HSE06": "0.22 0.75 -0.62", "quadrupole_coupling_eQVzz/h_MHz": {"HSE06": -2.36, "DD-PBE0": -2.41, "r²SCAN": -2.5, "PBEsol": -2.86}, "η_in_HSE06": 0.72}, {"nucleus": "¹⁷O", "count": 1, "place_Å": "0.91 -1.73 -0.79", "from_the_nearest_atom_with_the_most_spin_Å": 2.11, "neighbours": "3 Hf at 2.09 to 2.23 Å and 1 Rh at 2.11 Å", "spin_on_each_atom": {"HSE06": 0.055, "DD-PBE0": 0.055, "r²SCAN": 0.06, "PBEsol": 0.064}, "spin_in_its_sphere_in_HSE06": {"s": 0.003, "p": 0.044}, "isotropic_a_MHz": {"HSE06": -24.6, "DD-PBE0": -24.2, "r²SCAN": -27.9, "PBEsol": -20.1}, "core's_part_of_a_in_HSE06_MHz": 7.61, "axial_b_MHz": {"HSE06": -9.82, "DD-PBE0": -9.9, "r²SCAN": -10.7, "PBEsol": -10.6}, "principal_values_in_HSE06_MHz": [-44.3, -14.9, -14.8], "axis_of_b_in_HSE06": "-0.57 0.79 0.23", "quadrupole_coupling_eQVzz/h_MHz": {"HSE06": -2.75, "DD-PBE0": -2.79, "r²SCAN": -2.82, "PBEsol": -3.16}, "η_in_HSE06": 0.54}, {"nucleus": "¹⁷⁷Hf", "count": 1, "place_Å": "2.04 0.10 -1.38", "from_the_nearest_atom_with_the_most_spin_Å": 2.46, "neighbours": "7 O at 2.13 to 2.26 Å and 1 Rh at 2.46 Å", "spin_on_each_atom": {"HSE06": -0.022, "DD-PBE0": -0.021, "r²SCAN": -0.024, "PBEsol": -0.012}, "spin_in_its_sphere_in_HSE06": {"s": -0.001, "p": -0.001, "d": -0.018}, "isotropic_a_MHz": {"HSE06": -16.5, "DD-PBE0": -16.0, "r²SCAN": -17.2, "PBEsol": -10.2}, "axial_b_MHz": {"HSE06": -1.1, "DD-PBE0": -1.08, "r²SCAN": -1.22, "PBEsol": -0.66}, "principal_values_in_HSE06_MHz": [-18.7, -15.5, -15.3], "axis_of_b_in_HSE06": "-0.63 0.16 0.76"}, {"nucleus": "¹⁷⁷Hf", "count": 1, "place_Å": "1.02 0.05 3.92", "from_the_nearest_atom_with_the_most_spin_Å": 4.05, "neighbours": "7 O at 2.04 to 2.24 Å", "spin_on_each_atom": {"HSE06": 0.006, "DD-PBE0": 0.006, "r²SCAN": 0.007, "PBEsol": 0.008}, "spin_in_its_sphere_in_HSE06": {"d": 0.006}, "isotropic_a_MHz": {"HSE06": 6.1, "DD-PBE0": 6.14, "r²SCAN": 5.46, "PBEsol": 5.56}, "axial_b_MHz": {"HSE06": 0.8, "DD-PBE0": 0.82, "r²SCAN": 0.81, "PBEsol": 0.99}, "principal_values_in_HSE06_MHz": [7.7, 5.37, 5.25], "axis_of_b_in_HSE06": "0.39 0.57 0.72"}, {"nucleus": "¹⁷⁷Hf", "count": 1, "place_Å": "-0.99 -2.57 -0.89", "from_the_nearest_atom_with_the_most_spin_Å": 2.9, "neighbours": "7 O at 2.04 to 2.35 Å", "spin_on_each_atom": {"HSE06": -0.008, "DD-PBE0": -0.007, "r²SCAN": -0.008, "PBEsol": -0.005}, "spin_in_its_sphere_in_HSE06": {"d": -0.007}, "isotropic_a_MHz": {"HSE06": -4.41, "DD-PBE0": -4.33, "r²SCAN": -4.05, "PBEsol": -3.29}, "axial_b_MHz": {"HSE06": -0.24, "DD-PBE0": -0.24, "r²SCAN": -0.23, "PBEsol": -0.16}, "principal_values_in_HSE06_MHz": [-4.89, -4.32, -4.01], "axis_of_b_in_HSE06": "0.42 0.83 0.37"}], "agreement_between_methods": {"about": "Each is against HSE06. The overlap is 1 − Σ|s − s′|/Σ(|s| + |s′|) over all atoms, and is 1 where their spins are the same. The counts and the mean are over the shells above that have a principal value of 5 MHz or more in HSE06, and the mean is of the changes' sizes, in the principal value whose axis lies nearest to that of HSE06's largest. DD-PBE0 has nearly HSE06's share of exact exchange in this host, so their agreement is little test.", "DD-PBE0": {"overlap_of_the_atoms'_spins": 0.99, "shells_with_the_same_sign_of_a": "7 of 7", "same_strongest_shell": true, "mean_change_in_the_largest_principal_value_percent": 1}, "r²SCAN": {"overlap_of_the_atoms'_spins": 0.97, "shells_with_the_same_sign_of_a": "7 of 7", "same_strongest_shell": true, "mean_change_in_the_largest_principal_value_percent": 7}, "PBEsol": {"overlap_of_the_atoms'_spins": 0.91, "shells_with_the_same_sign_of_a": "7 of 7", "same_strongest_shell": true, "mean_change_in_the_largest_principal_value_percent": 13}}, "host_crystal": {"space_group": "P2_1/c", "primitive_cell_Å": ["5.1136 0.0000 -0.0068", "0.0000 5.1816 0.0000", "-0.8647 0.0000 5.2237"], "supercell_matrix": [[-1, 2, -1], [1, 2, 1], [2, -1, -1]], "nearest_image_Å": 12.4}, "run_times": ["a rough start in PBEsol or PBEsol+U, an HSE06 relaxation, and the couplings in HSE06 and then in the three other methods, in VASP (145 atoms): 8,875 s on 16 vCPUs (Intel Xeon)."]}